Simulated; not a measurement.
{"formula": "KAg2IrCl6", "space_group": "R-3", "property": "refractive index and optical absorption", "method": {"name": "r²SCAN+rVV10 by independent particles, moved to HSE06's gap, without excitons, local fields, phonons or spin–orbit coupling", "program": "dft", "known_error": "In our tests on 54 crystals with direct gaps over 1.2 eV, it missed the refractive index measured below the gap by 3% on average, while Abbe numbers were about a quarter too high, and absorption near the edge was often only half the measured."}, "notes": ["If p, d or f levels of Ir form a band edge, spin–orbit coupling mixes them, which can brighten a weak or forbidden transition, though not one that parity forbids.", "If this gap lies between the filled and the empty d levels of Ir, excitations within that shell can absorb light far below it.", "The onsets share the error of HSE06's gap. We have no test on such crystals, and in our tests on nine compounds of Pd, Pt or Ir without moments, none an oxide, fluoride or chloride, HSE06 missed the measured gap by 0.3 eV on average, either way.", "Coordinates of k are in the reciprocal axes of the conventional cell.", "The remaining notes are on the crystal's structure and ground state.", "r²SCAN+rVV10 puts Cu's and Ag's filled d levels too high, so such a compound's gap is typically 1 to 2 eV too narrow, and can close."], "caution": "Some of these results are doubtful; see the notes after them.", "structure": {"cell": {"a": 6.665, "c": 20.228}, "sites": [["K", "3a", 0, 0, 0], ["Ag", "6c", 0, 0, 0.1815], ["Ir", "3b", 0, 0, 0.5], ["Cl", "18f", 0.0095, 0.2924, 0.5672]], "relaxed_in": "r²SCAN+rVV10", "starting_structure": "a calculated one from the Alexandria database"}, "values": {"refractive_index_at_long_wavelengths": 1.87, "electronic_permittivity": 3.48, "refractive_index_at_589_nm": 1.91, "refractive_index_at_589_nm_by_polarisation": {"across c": 1.93, "along c": 1.85}, "birefringence_at_long_wavelengths": 0.07, "birefringence_at_589_nm": 0.081, "abbe_number": 28, "onset_of_direct_absorption_at_1_per_μm_eV": 3.76, "onset_above_band_gap_eV": 0.08, "onset_of_direct_absorption_at_10_per_μm_eV": 5.37, "direct_absorption_at_589_nm_per_μm": 0, "efficiency_of_an_ideal_solar_cell_0.5_μm_thick_by_direct_absorption_percent": 0.4}, "ground_state": {"method": "r²SCAN+rVV10", "program": "dft", "energy_above_hull_meV_per_atom": 35, "magnetic_order": "none"}, "notes_on_the_results": {"notes": ["Every transition is moved up by 1.23 eV, which makes the least direct gap 3.68 eV, as in HSE06. That is also its band gap.", "The transition across r²SCAN+rVV10's least direct gap, at the zone-boundary point k = (0, 0.5, 1), is forbidden or nearly so: its Kane energy 2|p|²/m is under 0.01 eV. The first transition at that point whose mean Kane energy is 1 eV or more lies 2.71 eV higher.", "The polarisations' onsets lie close together: their spread, from where one reaches 1 per μm to where all do, is 0.01 eV.", "Up to 11 eV, the mean ε₂, smoothed by 0.1 eV, has 5 peaks, of which the lowest in energy and the most prominent are 0.65 at 4.0 eV, 5.2 at 6.4 eV, 7.6 at 8.1 eV and 3.3 at 9.1 eV.", "Spin–orbit coupling, which is left out, narrows the least direct gap by 0.06 eV, and may move the onsets by as much."]}, "run_times": {"this_property": ["HSE06 single point with band energies (10 atoms, 50 k-points, bands at 2 k-points): 19 s on 16 vCPUs (AMD EPYC).", "r²SCAN+rVV10 single point with independent-particle optics (10 atoms, 81 k-points, 106 bands, k·p interpolation between the k-points): 35 s on 4 vCPUs (AMD EPYC).", "r²SCAN+rVV10 single point with independent-particle optics (10 atoms, 81 k-points, 1 k-point for the optics, 24 empty bands): 25 s on 4 vCPUs (AMD EPYC).", "Together these used 9.1 vCPU-minutes."]}}